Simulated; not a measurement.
{"film": "amorphous Nb₂O₅", "gas": "H₂O", "method": "Plane-wave PAW DFT in VASP 6.6.1, at Γ, in fixed periodic cells with one neutral molecule or atom of the gas. The learned potential PET-MAD-S 1.6, with D3, proposed the sites and paths, and chose the optimiser's steps. Any structure here was then relaxed on r²SCAN+rVV10's own forces, with a cutoff of 400 eV and VASP's standard PAW datasets for most non-metals. Those settings also gave the vibrations, and leave multiple bonds such as N₂'s about 1% too long. Energies are single points at those structures, with more accurate datasets and a cutoff of 600 eV, in r²SCAN+rVV10, rev-vdW-DF2, PBE0-D3(BJ) and r²SCAN. The last lacks long-range dispersion, and any of them may prefer another site or path than the first's. Spin is assumed to be absent. Energies have no zero-point or thermal term, unless they say so.", "cells": "The film is modelled by 6 periodic cells, with no surface, which were chosen from 8 for a low energy and a wide gap. First the learned potential PET-MAD-S 1.6 quenched them from the melt at a median of about 60 K/ps, with springs to keep hot anions from pairing. r²SCAN, in an earlier build of our DFT code, then aged each by keeping whichever of over 100 local disturbances lowered it, and r²SCAN+rVV10 relaxed it to zero stress. This case tried 5 of them, with their atoms relaxed again in VASP.", "check_against_measurements": "This case has no verdict of its own. r²SCAN+rVV10's medians, with zero-point energy, were compared with measurements by marks that were set beforehand. For He, Ne, H₂, O₂, Ar and N₂ in plain, melt-quenched amorphous SiO₂ they're 0.07 eV from silica glass's heats of solution on average, and five bind too strongly. That passes the mark of 0.1 eV, but is 64% of their mean size, so it shows little more than that they're small. SiO₂ of ordinary density that was built by bond switching does the same.", "known_errors": "These are in r²SCAN+rVV10, with percentages of the values' mean size. A case's cells scatter by 0.12 eV (33%) on average, as a standard deviation, so a median of five is itself rough. In cells of 22 films, nearly all of light elements, eight k-points, relaxing at the final settings, or single points in a second code (our DFT code) each moved the value by at most 0.006 eV (under 2%) on average, as did eight copies of the cell with one molecule, in the learned potential. A harder search from another seed found a site more than 0.05 eV lower in 1 of 30 cells, by 0.38 eV (57% of that one).", "film_alone": {"atoms_in_a_cell": {"Nb": 30, "O": 75}, "density_g_per_cm3": 4.39, "median_gap_at_Γ_eV": {"r²SCAN+rVV10": 3.18, "rev-vdW-DF2": 2.82, "PBE0-D3(BJ)": 4.95, "r²SCAN": 3.19}}, "definitions": "A cell's energy of solution is that of moving one molecule or atom from the vacuum to the lowest site found in that cell, and is negative where it binds. The gas has to stay whole, with no new covalent bond, though it may bind to a metal's ion, and H₂O, NH₃, HF and H₂ to any cation. The potential relaxed it from dozens of starts in each cell, and r²SCAN+rVV10 from the lowest few of those. A real film also has rare sites that cells so small lack, which could hold the first of a gas more tightly. The gas's vibrations are harmonic, with the film held. One whose force constant is negative or under 0.05 eV/Å² is listed as soft, and is raised to that wherever it's used. The film's strain energy is that of its atoms as they stand, with the gas taken away, minus the relaxed film's. Two of the film's atoms count as bonded up to 0.33 Å beyond their covalent radii's sum, but not a metal to a metal, Si or Ge, nor two cations that only share an edge. A bond is listed as broken or made only if their distance also changes by more than 0.5 Å.", "cells_with_a_value": 5, "doubts": ["Some of these results are doubtful; see the notes after them."], "free_gas_in_r²SCAN+rVV10": {"bonds_Å": [0.964, 0.965], "wavenumbers_per_cm": [1610, 3790, 3910]}, "median_energy_of_solution_eV": {"r²SCAN+rVV10": -1.32, "rev-vdW-DF2": -1.1, "PBE0-D3(BJ)": -1.25, "r²SCAN": -1.08}, "methods_with_dispersion_agree": {"on_the_sign": true, "spread_eV": 0.22, "as_a_percent_of_r²SCAN+rVV10's": 17}, "r²SCAN+rVV10's_median_with_the_gas's_zero-point_energy_eV": -1.21, "by_cell": {"cell 1": {"energy_above_the_free_gas_eV": {"r²SCAN+rVV10": -0.93, "rev-vdW-DF2": -0.76, "PBE0-D3(BJ)": -0.77, "r²SCAN": -0.66}, "r²SCAN+rVV10": {"zero-point_energy_above_the_free_gas's_eV": 0.12, "gas's_wavenumbers_per_cm": [210, 230, 270, 490, 700, 820, 1570, 3400, 3620], "gas's_bonds_Å": [0.977, 0.987], "nearest_contacts_Å": "H···O 1.82, H···O 2.21, H···O 2.27, O···Nb 2.42, O···O 2.50, H···O 2.59", "gas's_Bader_charge": 0.06, "from_its_centre_to_the_untouched_film's_nearest_atom_Å": 2.37, "film's_largest_move_Å": "O 0.18", "film's_strain_energy_eV": 0.49, "film's_bonds_changed": "none", "gas's_atoms_from_its_centre_Å": "O -0.01 0.03 -0.06; H -0.56 0.10 0.75; H 0.78 -0.51 0.17", "film's_atoms_within_4_Å_of_that_centre": "Nb 1.12 2.10 -0.57; O 1.93 1.28 0.97; O 0.61 1.12 -2.21; O -0.50 2.64 0.26; O 2.47 -1.09 -0.21; O -2.34 1.01 -1.07; Nb -1.36 0.61 -2.63; O -1.74 0.44 2.59; O 0.62 -3.11 0.26; O -1.23 -1.23 -2.87; O -3.27 -0.99 0.93; O 1.05 -2.30 -2.49; O -0.31 -2.16 2.81; Nb 1.97 -2.82 -1.02; O -1.39 2.77 -2.53"}}, "cell 2": {"energy_above_the_free_gas_eV": {"r²SCAN+rVV10": -1.14, "rev-vdW-DF2": -0.9, "PBE0-D3(BJ)": -0.99, "r²SCAN": -0.86}, "r²SCAN+rVV10": {"zero-point_energy_above_the_free_gas's_eV": 0.11, "gas's_wavenumbers_per_cm": [150, 290, 490, 520, 800, 910, 1570, 2720, 3660], "gas's_bonds_Å": [0.974, 1.017], "nearest_contacts_Å": "H···O 1.54, H···O 2.06, O···Nb 2.12, H···O 2.40, H···O 2.44, H···O 2.46", "gas's_Bader_charge": 0.06, "from_its_centre_to_the_untouched_film's_nearest_atom_Å": 1.66, "film's_largest_move_Å": "O 1.04", "film's_strain_energy_eV": 0.98, "film's_bonds_changed": {"broken": {"Nb–O": 1}, "made": {"Nb–O": 2}}, "gas's_atoms_from_its_centre_Å": "O 0.01 0.05 0.04; H 0.01 0.07 -0.98; H -0.24 -0.84 0.34", "film's_atoms_within_4_Å_of_that_centre": "Nb 0.27 1.88 1.08; O -0.02 -0.01 -2.52; O 0.22 -2.32 -1.03; O 0.56 2.45 -0.69; O 0.59 0.35 2.52; O -2.41 0.69 -1.52; O -1.54 2.34 1.03; O 1.20 -2.21 1.69; Nb 2.26 -0.72 2.13; O -3.00 -0.60 1.04; O 2.37 2.06 0.79; O 3.23 -0.29 0.59; O -1.33 -2.95 0.92; Nb 0.36 -2.06 -2.80; O 2.25 1.28 -2.44; Nb -3.65 0.70 -0.11; Nb 2.54 2.62 -1.10; Nb -1.98 0.14 -3.30; Nb 0.45 -3.82 0.44"}}, "cell 3": {"energy_above_the_free_gas_eV": {"r²SCAN+rVV10": -1.32, "rev-vdW-DF2": -1.1, "PBE0-D3(BJ)": -1.25, "r²SCAN": -1.08}, "r²SCAN+rVV10": {"zero-point_energy_above_the_free_gas's_eV": 0.11, "gas's_wavenumbers_per_cm": [140, 220, 450, 480, 680, 730, 1590, 3240, 3620], "gas's_bonds_Å": [0.974, 0.992], "nearest_contacts_Å": "H···O 1.72, H···O 1.97, O···Nb 2.20, H···O 2.30, O···O 2.66, H···O 2.68", "gas's_Bader_charge": 0.03, "from_its_centre_to_the_untouched_film's_nearest_atom_Å": 2.34, "film's_largest_move_Å": "O 0.30", "film's_strain_energy_eV": 0.44, "film's_bonds_changed": "none", "gas's_atoms_from_its_centre_Å": "O 0.04 0.01 0.04; H -0.93 -0.08 0.21; H 0.22 -0.02 -0.91", "film's_atoms_within_4_Å_of_that_centre": "Nb 1.76 0.05 1.42; O -2.65 -0.05 0.36; O -1.68 -0.78 -1.96; O 0.40 0.51 2.63; O 2.63 -0.91 -0.13; O 2.17 1.71 0.53; O 1.23 -0.40 -2.56; O 1.32 -2.03 1.71; O -2.32 2.60 -0.52; Nb -0.58 -0.75 -3.50; O 0.44 -3.68 0.07; Nb 2.31 -2.93 0.13; Nb -3.46 -0.57 -1.28; O -2.13 2.17 2.20; Nb 2.97 -0.94 -2.16; O -0.56 1.37 -3.53; O -1.74 -2.85 1.90; Nb -3.39 1.78 0.74; Nb -1.05 1.49 3.49"}}, "cell 4": {"energy_above_the_free_gas_eV": {"r²SCAN+rVV10": -1.47, "rev-vdW-DF2": -1.3, "PBE0-D3(BJ)": -1.44, "r²SCAN": -1.25}, "r²SCAN+rVV10": {"zero-point_energy_above_the_free_gas's_eV": 0.11, "gas's_wavenumbers_per_cm": [180, 270, 420, 640, 690, 810, 1560, 3200, 3330], "gas's_bonds_Å": [0.988, 0.994], "nearest_contacts_Å": "H···O 1.64, H···O 1.79, O···Nb 2.18, H···O 2.46, H···O 2.65, O···O 2.67", "gas's_Bader_charge": 0.04, "from_its_centre_to_the_untouched_film's_nearest_atom_Å": 2.4, "film's_largest_move_Å": "Nb 0.25", "film's_strain_energy_eV": 0.53, "film's_bonds_changed": "none", "gas's_atoms_from_its_centre_Å": "O 0.06 0.02 0.00; H -0.67 0.28 -0.62; H -0.24 -0.67 0.65", "film's_atoms_within_4_Å_of_that_centre": "Nb 1.69 1.24 0.80; O -0.33 -1.33 2.14; O 0.34 2.64 0.45; O -2.14 0.66 -1.58; O 2.43 0.94 -0.95; O 2.05 -0.20 1.89; O -1.93 -2.42 0.24; O 0.64 1.69 2.67; O 1.11 -1.93 -2.58; Nb 0.76 -0.23 3.49; O -3.56 0.10 1.10; Nb -1.57 -2.74 2.05; O -1.74 -1.85 -2.90; Nb -3.85 0.75 -0.56"}}, "cell 5": {"energy_above_the_free_gas_eV": {"r²SCAN+rVV10": -1.51, "rev-vdW-DF2": -1.38, "PBE0-D3(BJ)": -1.37, "r²SCAN": -1.3}, "r²SCAN+rVV10": {"zero-point_energy_above_the_free_gas's_eV": 0.1, "gas's_wavenumbers_per_cm": [180, 200, 380, 410, 690, 920, 1620, 2770, 3720], "gas's_bonds_Å": [0.972, 1.017], "nearest_contacts_Å": "H···O 1.55, O···Nb 2.22, H···O 2.50, O···O 2.71, O···O 2.74, O···O 2.88", "gas's_Bader_charge": 0.06, "from_its_centre_to_the_untouched_film's_nearest_atom_Å": 2.54, "film's_largest_move_Å": "Nb 0.28", "film's_strain_energy_eV": 0.48, "film's_bonds_changed": "none", "gas's_atoms_from_its_centre_Å": "O -0.04 -0.04 0.03; H 0.32 -0.16 -0.86; H 0.34 0.84 0.37", "film's_atoms_within_4_Å_of_that_centre": "Nb 0.09 -1.76 1.44; O 0.97 2.17 0.86; O 1.90 -1.72 0.89; O -1.43 -0.88 2.24; O -1.05 -2.73 0.27; O 0.01 0.73 -3.19; O 0.71 -0.98 3.30; O -3.27 -1.32 -0.31; O 3.65 0.38 1.01; O -2.45 -0.58 -2.99"}}}, "notes_on_the_results": {"doubts": ["The gas broke up or bonded to the film in 64 of the learned potential's 1210 relaxations to a site, and in r²SCAN+rVV10's runs at 1 of 14 sites. Those runs are left out. Many starts force it into tight places, so that share isn't a likelihood. Such a reaction could hold it more tightly, or carry it through in another form.", "At cell 2's lowest site, the film has settled 0.04 eV below its first form, even with the gas taken out, so that energy counts from the settled film."]}, "run_times": ["r²SCAN+rVV10 relaxation and vibrations of the free gas, in VASP (3 atoms): 507 s on 16 vCPUs (Intel Xeon).", "single points in r²SCAN+rVV10, then rev-vdW-DF2, then r²SCAN, then PBE0-D3(BJ), in VASP, 17 runs (3 to 108 atoms): 158 to 6,304 s each on 16 vCPUs (AMD EPYC, Intel Xeon).", "r²SCAN+rVV10 relaxation of the film alone, in VASP, 10 runs (105 atoms): 845 to 3,451 s each on 16 vCPUs (AMD EPYC, Intel Xeon).", "the search for sites and paths with the learned potential PET-MAD-S 1.6, 5 runs (108 atoms): 9,687 to 11,964 s each on 16 vCPUs (AMD EPYC).", "r²SCAN+rVV10 relaxation of the gas at a site, in VASP, 14 runs (108 atoms): 429 to 2,137 s each on 16 vCPUs (AMD EPYC, Intel Xeon).", "r²SCAN+rVV10 search for the saddle at a top, in VASP, 66 runs (108 atoms): 655 to 8,020 s each on 16 vCPUs (AMD EPYC, Intel Xeon).", "r²SCAN+rVV10 second search for a saddle, with the electrons converged to 1e-7 eV, in VASP, 7 runs (108 atoms): 1,245 to 4,349 s each on 16 vCPUs (AMD EPYC, Intel Xeon).", "r²SCAN+rVV10 relaxations from both sides of the highest top, in VASP, 5 runs (108 atoms): 1,838 to 4,886 s each on 16 vCPUs (AMD EPYC, Intel Xeon).", "single points in r²SCAN+rVV10, in VASP, 10 runs (105 atoms): 513 to 895 s each on 16 vCPUs (AMD EPYC, Intel Xeon).", "r²SCAN+rVV10 vibrations of the gas in the held film, in VASP, 10 runs (108 atoms): 1,572 to 3,236 s each on 16 vCPUs (AMD EPYC, Intel Xeon).", "a relaxation of the film alone, in VASP, with no result: 2,465 s on 16 vCPUs (Intel Xeon)."]}